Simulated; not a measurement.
{"formula": "K2RhN2", "space_group": "P-3m1", "property": "electric field gradients and quadrupole couplings", "method": {"name": "r²SCAN", "program": "dft", "known_error": "In our tests on 74 crystals, 83 quadrupole couplings of various elements lay typically 10% from the measured ones, and within 25% four times in five, though small ones can be far off."}, "notes": ["The gradients are for atoms at rest. Vzz is the tensor's principal value of largest size. A coupling is the size of eQVzz/h, for the isotope's tabulated quadrupole moment Q (Stone, IAEA, INDC(NDS)-0833, 2021)."], "caution": "Some of these results are doubtful; see the notes after them.", "values": {"sites": {"K": {"Vzz_1e21_V_per_m2": 1.74, "asymmetry": 0.0, "isotope": "39K", "quadrupole_coupling_size_MHz": 2.53, "highest_NQR_line_MHz": 1.27}, "Rh": {"Vzz_1e21_V_per_m2": -6.85, "asymmetry": 0.0}, "N": {"Vzz_1e21_V_per_m2": 0.53, "asymmetry": 0.0, "Vzz_axis": "along c (towards a neighbouring N)", "isotope": "14N", "quadrupole_coupling_size_MHz": 0.26, "highest_NQR_line_MHz": 0.195}}}, "structure": {"cell": {"a": 5.149, "c": 4.925}, "sites": [["K", "2d", "1/3", "2/3", 0.2923], ["Rh", "1a", 0, 0, 0], ["N", "2c", 0, 0, 0.3763]], "relaxed_in": "r²SCAN", "starting_structure": "a calculated one, made by putting other elements into a structure from the Materials Project or the Crystallography Open Database and relaxing it with the learned potential PET-OMat"}, "ground_state": {"method": "r²SCAN", "program": "dft", "energy_above_hull_meV_per_atom": 0, "magnetic_order": "none"}, "notes_on_the_results": {"notes": ["At N, a coarser mesh of k-points changes the gradient by 7%.", "By Löwdin's projections, N's p orbital along the axis of Vzz holds 1.21 electrons, and the two across it 1.38 each on average. These counts move charge from anions to cations, so they compare only between sites with like neighbours, and to about 0.03 electron. In our tests an imbalance of under 0.2 electron followed the gradient poorly.", "At K and Rh, a coarser mesh of k-points may change the gradient by up to a quarter, or by 0.04 × 10²¹ V/m² where it is small."]}, "run_times": {"this_property": ["r²SCAN single point with electric field gradients (5 atoms, 4,131 k-points): 11 s on 16 vCPUs (Intel Xeon).", "r²SCAN single point with electric field gradients (5 atoms, 1,911 k-points): 17 s on 4 vCPUs (Intel Xeon).", "r²SCAN single point (5 atoms, 900 k-points): 12 s on 4 vCPUs (Intel Xeon).", "Together these used 4.9 vCPU-minutes."]}}